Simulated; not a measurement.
{"formula": "Co5Rh", "space_group": "Cmmm", "property": "relaxed structure and formation energy", "method": {"name": "r²SCAN", "program": "dft", "known_error": "On magnetic metals in our tests, it missed measured formation enthalpies by 0.08 eV per atom and volumes by 2% on average. Its competing phases and elements may have used any of our builds. Put on one zero, their energies agreed within 0.13 meV per atom in nine of ten, but about one magnetic run in fifty ended in another state."}, "notes": ["A learned potential took the relaxation's first steps, and DFT finished it. No distortion of lower symmetry was looked for, except any that an order of spins or orbitals brings, so the crystal may be unstable against one.", "The hull is built from a list of measured and predicted phases of these elements, in the same method. Most of those were relaxed by a learned potential and then loosely by DFT, which in a few left the potential's cell as it was.", "In our tests the cohesive energies of 22 transition metals missed by 0.4 eV per atom on average, and a compound carries its elements' errors in proportion.", "The states at the Fermi level are averaged over about 0.1 eV.", "A label such as Co1 counts that element's sites, in the structure's order.", "The formation energy is relative to ferromagnetic fcc Co (lower in r²SCAN than its usual form) and fcc Rh.", "r²SCAN puts the magnetic metals Cr, Fe and Co too low in energy beside many of their compounds, so one that has been made can seem unstable, most of all where that element is among its competing phases. In our tests, the formation energies of CoSb, Co₂P, Zr₂Co, HfCo₂, FeGe, FeSi and Cr₃Si lay about 0.1 to 0.2 eV per atom above measured ones, but those of Pt's alloys with Cr or Fe (CrPt₃, FePt, FePt₃ and Fe₃Pt) lay about as far below.", "The calculation leaves out spin–orbit coupling, which is strong on Rh, and can change or remove the moments, and with them the order and any gap.", "r²SCAN can give a metal moments that are too large, or that the real one lacks, and can choose the wrong order."], "caution": "Some of these results are doubtful; see the notes after them.", "structure": {"cell": {"a": 3.591, "b": 10.781, "c": 3.567}, "sites": [["Co", "2a", 0, 0, 0], ["Co", "4i", 0, 0.3291, 0], ["Co", "4j", 0, 0.1701, 0.5], ["Rh", "2c", 0.5, 0, 0.5]], "relaxed_in": "r²SCAN", "before_relaxation": {"source": "a calculated one from the Alexandria database", "space_group": "Cmmm", "cell": {"a": 3.601, "b": 10.746, "c": 3.605}, "sites": [["Co", "2a", 0, 0, 0], ["Co", "4i", 0, 0.3284, 0], ["Co", "4j", 0, 0.1713, 0.5], ["Rh", "2c", 0.5, 0, 0.5]]}}, "values": {"formation_energy_eV_per_atom": 0.007, "energy_above_hull_meV_per_atom": 17, "cohesive_energy_eV_per_atom": 4.84, "band_gap_eV": 0.0, "states_at_fermi_level_per_eV_per_atom": 0.76, "unenhanced_sommerfeld_coefficient_mJ_per_K2_per_mol_of_atoms": 1.78, "density_g_per_cm3": 9.56, "volume_Å3_per_atom": 11.51, "magnetic_order": "ferromagnetic", "kind_of_order_is_decided_in_this_method": true, "net_moment_μB_per_formula_unit": 10.51, "dimensions_of_bonding": 3, "is_polar": false, "nearest_neighbours_Å": {"Co–Co": 2.47, "Co–Rh": 2.53}, "neighbours": {"Co1": "4 Rh at 2.53 Å and 8 Co (4 at 2.56 and 4 at 2.57 Å) [cuboctahedron]", "Co2": "10 Co at 2.47 to 2.57 Å and 2 Rh at 2.56 Å [cuboctahedron]", "Co3": "10 Co at 2.47 to 2.56 Å and 2 Rh at 2.57 Å [cuboctahedron]", "Rh": "12 Co (4 at 2.53, 4 at 2.56 and 4 at 2.57 Å) [cuboctahedron]"}, "shortest_distances_of_other_pairs_Å": {"Rh–Rh": 3.57}, "lowest_mixture_of_other_formulas": [{"formula": "Co", "share_of_atoms": 0.639}, {"formula": "Co7Rh6", "space_group": "R-3m", "share_of_atoms": 0.361, "formation_energy_eV_per_atom": -0.029, "structure_is_from": "our own calculations"}], "energy_above_that_mixture_meV_per_atom": 17}, "notes_on_the_results": {"notes": ["Another structure of this formula, one from Alexandria in space group Cm, lies 7 meV per atom below the crystal. That structure has a formation energy of 0.000 eV per atom and 11.6 Å³ per atom, and is listed with 6 atoms in its primitive cell. On its own mesh of k-points, that structure's gap is zero in r²SCAN."]}, "run_times": {"relaxation_and_ground_state": ["The learned potential PET-OMat, first guess at the structure, which DFT may not use (6 atoms): 7 s on 4 vCPUs (Intel Xeon).", "r²SCAN single point, 30 runs: from 11 s (6 atoms, 160 k-points, spin-polarised) to 69 s (6 atoms, 1,344 k-points, spin-polarised) on 4 vCPUs (Intel Xeon), summing to 16 min.", "r²SCAN single point, 4 runs (12 atoms, 270 k-points, spin-polarised, light settings): 14 to 30 s each on 16 vCPUs (Intel Xeon), summing to 93 s.", "r²SCAN relaxation, 4 runs (spin-polarised): from 13 s (6 atoms, 576 k-points, 6 steps) to 45 s (12 atoms, 288 k-points, 6 steps) on 16 vCPUs (Intel Xeon), summing to 1.8 min.", "r²SCAN single point with band energies (6 atoms, 1,344 k-points, bands at 485 k-points, spin-polarised): 22 s on 16 vCPUs (Intel Xeon).", "Together these used 2.1 vCPU-hours."]}}